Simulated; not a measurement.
{"formula": "Zr3Co8Ga", "space_group": "R3m", "property": "Bader charges", "method": {"name": "r²SCAN, with Bader's analysis of the density", "program": "our DFT code", "known_error": "In our tests on over 100 crystals, our DFT code's and VASP's mean charges of an element differed by 0.01 e in the median, and by about 0.3 e at most, in perchlorates, where our DFT code's match a calculation with all the electrons."}, "notes": ["Sites are numbered by element in the order of the structure's list, and are given only where an element's atoms differ by 0.05 e or more.", "A Bader charge is not an oxidation state: in a salt it's usually smaller, and in an alloy it also counts how the atoms share the space.", "Our own script averages the atoms' charges, and gives any maximum of the density on a bond between two like atoms of a non-metal or metalloid to those atoms.", "Electrons between the atoms, as in an electride, count as an atom's unless the density has a maximum there.", "The remaining notes are on the crystal's structure and ground state.", "r²SCAN puts the magnetic metals Cr, Fe and Co too low in energy beside many of their compounds, so one that has been made can seem unstable, most of all where that element is among its competing phases.", "r²SCAN can give a metal moments that are too large, or that the real one lacks, and can choose the wrong order."], "structure": {"cell": {"a": 4.856, "c": 23.798}, "sites": [["Zr", "3a", 0, 0, 0], ["Zr", "3a", 0, 0, 0.1276], ["Zr", "3a", 0, 0, 0.5108], ["Co", "3a", 0, 0, 0.3172], ["Co", "3a", 0, 0, 0.8169], ["Co", "9b", 0.1665, 0.8335, 0.3998], ["Co", "9b", 0.1657, 0.8343, 0.9002], ["Ga", "3a", 0, 0, 0.6334]], "relaxed_in": "r²SCAN", "starting_structure": "a calculated one, made by putting other elements into a structure from the Materials Project or the Crystallography Open Database and relaxing it with the learned potential PET-OMat"}, "values": {"mean_charges_e": {"Zr": 1.47, "Co": -0.54, "Ga": -0.08}, "charges_of_unlike_sites_e": {"Zr1": 1.52, "Zr2": 1.44, "Zr3": 1.45, "Co1": -0.42, "Co2": -0.64, "Co3": -0.58, "Co4": -0.52}, "mean_basin_volumes_Å3": {"Zr": 13.4, "Co": 13.3, "Ga": 15.2}}, "ground_state": {"method": "r²SCAN", "program": "our DFT code", "energy_above_hull_meV_per_atom": 64, "magnetic_order": "ferromagnetic"}, "run_times": {"this_property": ["Our DFT code, r²SCAN single point with Bader charges (12 atoms, 784 k-points, spin-polarised): 90 s on 16 vCPUs (AMD EPYC)."]}}